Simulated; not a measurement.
{"formula": "Zr2WO4(PO4)2", "space_group": "Pbcn", "property": "point defect", "of": {"defect": "O vacancy", "site": ["O", "8d", 0.0279, 0.1698, 0.4168]}, "method": {"name": "HSE06 supercell at one k-point, with the atoms held where r²SCAN left them after a search in PBEsol, and corrected for its size", "program": "VASP 6.6.1, with our DFT code for the band gap and the permittivities, and pydefect 0.10.1 for the correction", "known_error": "Seven anion vacancies' levels were 0.5 eV from measured ones on average."}, "notes": ["Only the nearest neighbours are listed, so longer bonds may be left out.", "In such a compound of W, HSE06's gap may be too wide as well as too narrow, and the levels' depths err with it.", "The remaining notes are on the crystal's structure and ground state.", "In a wide-gap oxide of Ti, V, Nb, Ta, Mo or W, the gap in r²SCAN is typically 0 to 15% below the measured edge of absorption, by our tests."], "caution": "Some of these results are doubtful; see the notes after them.", "structure": {"cell": {"a": 12.385, "b": 9.23, "c": 9.407}, "sites": [["Zr", "8d", 0.1307, 0.226, 0.0479], ["W", "4c", 0, 0.5384, 0.25], ["P", "8d", 0.1433, 0.1169, 0.3947], ["O", "8d", 0.0279, 0.1698, 0.4168], ["O", "8d", 0.0701, 0.3503, 0.8727], ["O", "8d", 0.0939, 0.4263, 0.1602], ["O", "8d", 0.1517, 0.0449, 0.9289], ["O", "8d", 0.1764, 0.1412, 0.239], ["O", "8d", 0.2192, 0.2008, 0.4935]], "relaxed_in": "r²SCAN", "starting_structure": "a calculated one from the Materials Project"}, "values": {"host_band_gap_eV": 5.28, "stable_charges": [2, 0], "further_charges_may_be_stable": true, "transition_levels": [{"charges": "+2/0", "above_valence_band_eV": 3.21, "below_conduction_band_eV": 2.07}]}, "ground_state": {"method": "r²SCAN", "program": "our DFT code", "energy_above_hull_meV_per_atom": 5, "magnetic_order": "none"}, "notes_on_the_results": {"notes": ["Charges from +2 to 0 were calculated, in a supercell of 68 atoms whose images lie 9.2 Å apart. There, at one mean-value k-point, away from Γ, VASP relaxed eight defect structures with PBEsol, and then, with r²SCAN, the best at each charge that the defect held. A relaxation stops, often at its first step in the second functional, once it is predicted to gain under 4 meV more in the first or 8 meV in the second, and that gain is counted. One that runs out of steps may have up to 50 meV left. The size correction (after Kumagai and Oba) uses a static permittivity of 8.0 to 9.4 by axis. Of three sites it is on the one that is lowest at a charge of +2, by 0.58 and 0.64 eV in PBEsol. Its other charges were started only there, and on another site its levels may differ. Of the six sites that O has, only three were calculated.", "VASP then ran HSE06 on three of the defect's structures and on the perfect cell, with the atoms held. Those are the states that were stable in r²SCAN or might become so, and the hybrid hasn't tested any other charge. The valence-band top is the perfect cell's highest level, moved by r²SCAN's step from its k-point to the true top, and the gap of 5.3 eV is HSE06's by our DFT code. These values leave out spin–orbit coupling, which narrows the ground state's gap by 0.02 eV.", "As the Fermi level rises through the gap, the defect's charge goes from +2 to 0. (+2/0) lies 3.21 eV above the valence-band top and 2.07 eV below the conduction-band bottom. It takes more than one electron at once (negative U), and there the charge +1 lies 0.64 eV higher. No negative state was found to be stable in the gap.", "Counting from the valence-band top, the study from r²SCAN's energies, in the same gap, has (+2/0) at 3.12 eV.", "At a charge of +2, one P atom nearby moves 1.0 Å away from the site, and then has 4 O at 1.50 to 1.68 Å. At a charge of 0, its nearest P (at first 1.53 Å away) moves about 0.4 Å inwards.", "No run was made at a negative charge, since the search stops where PBEsol shows no level of the defect's own for more electrons, so such a state isn't ruled out."]}, "run_times": {"this_property": ["Our DFT code, HSE06 single point with band energies (68 atoms, 4 k-points, bands at 3 k-points): 6.5 min on 32 vCPUs (AMD EPYC).", "Our DFT code, r²SCAN single point with band energies (68 atoms, 24 k-points, bands at 4 k-points): 24 s on 16 vCPUs (AMD EPYC).", "Our DFT code, r²SCAN DFPT Γ-point phonons, permittivity and Born charges with their ground state (68 atoms, 8 k-points, further k-points of its own for the field's response): 4.9 min on 16 vCPUs (AMD EPYC).", "pydefect, finite-size charge corrections, 10 runs: 2 to 3 s each on 4 vCPUs (AMD EPYC), summing to 26 s.", "Its runs, timed or not, include those on the perfect crystal, and the semilocal search for the defect's structures."]}}